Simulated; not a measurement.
{"formula": "LaTiAs", "space_group": "P4/nmm", "property": "plasma frequency and Fermi velocity", "method": {"name": "r²SCAN", "program": "The DFT code and BoltzTraP2 26.3.1", "known_error": "In our tests on 28 metals, its plasma frequencies missed the measured ones by 13% in the median and were mostly too high, most of all in the magnets Fe and FeSn, at 1.7 and 2.6 times the measured."}, "notes": ["BoltzTraP2 interpolated the bands from 147 irreducible k-points. The sums over the Fermi surface are at 300 K, without spin–orbit coupling. The plasma frequency is Drude's, unscreened. All electrons are taken to have one mean free path λ, which isn't calculated. Correlations that make electrons heavier are left out.", "These are the figures of the magnetic order that is given, and can change much with that order.", "The remaining notes are on the crystal's structure and ground state.", "r²SCAN can give a metal moments that are too large, or that the real one lacks, and can choose the wrong order."], "values": {"plasma_frequency_eV": 2.05, "rms_fermi_velocity_1e5_m_per_s": 2.82, "resistivity_times_mean_free_path_1e-16_ohm_m2": 35.3, "lowest_plasma_frequency_eV": 1.51, "highest_plasma_frequency_eV": 2.28, "resistivity_times_mean_free_path_along_best_axis_1e-16_ohm_m2": 28.5, "resistivity_times_mean_free_path_along_worst_axis_1e-16_ohm_m2": 67.9}, "structure": {"origin_choice": 2, "cell": {"a": 4.062, "c": 8.369}, "sites": [["La", "2c", 0.25, 0.25, 0.349], ["Ti", "2a", 0.75, 0.25, 0], ["As", "2c", 0.25, 0.25, 0.788]], "relaxed_in": "r²SCAN", "starting_structure": "a calculated one from the Alexandria database"}, "ground_state": {"method": "r²SCAN", "program": "dft", "energy_above_hull_meV_per_atom": 140, "magnetic_order": "antiferromagnetic"}, "notes_on_the_results": {"notes": ["The plasma frequency is 2.28 eV in the ab plane and 1.51 along c, with a root mean square of 2.05. On their own k-mesh, these sums have 0.47 states per eV and atom at the Fermi level.", "The resistivity times λ is 28.5 × 10⁻¹⁶ Ω m² in the ab plane and 67.9 along c, with a harmonic mean of 35.3."]}, "run_times": {"this_property": ["r²SCAN single point with band energies (6 atoms, 576 k-points, bands at 65 k-points, spin-polarised): 79 s on 4 vCPUs (Intel Xeon).", "r²SCAN single point with band energies, 2 runs (6 atoms, 576 k-points, spin-polarised): 20 s (bands at 147 k-points) and 25 s (bands at 320 k-points) on 16 vCPUs (AMD EPYC).", "BoltzTraP2, band interpolation and Boltzmann transport, 2 runs (6 atoms, 10 bands): 4 s (65 irreducible k-points) and 4 s (147 irreducible k-points) on 4 vCPUs (Intel Xeon).", "Together these used 18 vCPU-minutes."]}}